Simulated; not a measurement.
{"formula": "C14H13BClF2N3O", "space_group": "P-1", "property": "orbital make-up of the electronic states", "method": {"name": "r²SCAN+rVV10, with Löwdin's projections of the states", "program": "our DFT code", "known_error": "In our tests on 61 crystals, our DFT code and VASP agreed within 0.05 eV on a centre and 1 point on a share nine times in ten, but another choice of orbitals often changes a share by 10 to 60% of itself, and typically moves a centre by 0.1 eV, or by 0.3 for an early metal's d and 0.7 for a metal's p."}, "notes": ["Our DFT code projects the states on free atoms' orbitals, made orthogonal by Löwdin's method, and our own script averages over energy, so counts and shares are approximate.", "A shell's centre is the mean energy of the middle 80% of its filled states, over all its element's atoms, and its marks are the means around their 10% and 90% points. Its count includes its share of the bonds, so a formally empty shell has one too.", "Energies are from the valence-band top, and states are counted down to −12 eV. A shell may have gaps between its marks, so its centre is a mean and needn't be a level. Weight in a distant band can pull a mark far out, and the centre too.", "The shares of the highest filled and the lowest empty state are means over any states that are degenerate with them. Those within 0.3 eV can differ, since a flatter band nearby can outweigh that state.", "The rest of the states lies in shells that aren't named, such as most elements' outer s, or in no orbital, as between the atoms."], "caution": "Some of these results are doubtful; see the notes after them.", "structure": {"cell": {"a": 6.427, "b": 9.71, "c": 10.654, "alpha": 86.55, "beta": 80.08, "gamma": 88.62}, "sites": [["C", "2i", 0.0588, 0.2441, 0.4687], ["C", "2i", 0.0742, 0.342, 0.5574], ["C", "2i", 0.0797, 0.3339, 0.0657], ["C", "2i", 0.0839, 0.5319, 0.2511], ["C", "2i", 0.1016, 0.5388, 0.757], ["C", "2i", 0.1047, 0.6354, 0.8458], ["C", "2i", 0.0916, 0.6315, 0.3451], ["C", "2i", 0.1143, 0.8319, 0.0302], ["C", "2i", 0.147, 0.9147, 0.6132], ["C", "2i", 0.1922, 0.1085, 0.2938], ["C", "2i", 0.2289, 0.2054, 0.3748], ["C", "2i", 0.2615, 0.2203, 0.879], ["C", "2i", 0.2674, 0.4028, 0.0759], ["C", "2i", 0.2681, 0.498, 0.1661], ["H", "2i", 0.0832, 0.8995, 0.1089], ["H", "2i", 0.1658, 0.894, 0.9415], ["H", "2i", 0.2218, 0.3953, 0.5482], ["H", "2i", 0.2465, 0.5187, 0.6919], ["H", "2i", 0.2245, 0.1461, 0.8139], ["H", "2i", 0.2429, 0.7606, 0.0469], ["H", "2i", 0.2513, 0.6868, 0.8488], ["H", "2i", 0.3005, 0.9618, 0.6054], ["H", "2i", 0.3082, 0.3162, 0.8232], ["H", "2i", 0.3805, 0.2531, 0.3687], ["H", "2i", 0.3962, 0.181, 0.9211], ["H", "2i", 0.4134, 0.379, 0.0135], ["H", "2i", 0.4144, 0.547, 0.1741], ["B", "2i", 0.3329, 0.7581, 0.4438], ["O", "2i", 0.2713, 0.6999, 0.3332], ["N", "2i", 0.0073, 0.0447, 0.2984], ["N", "2i", 0.077, 0.2416, 0.9758], ["N", "2i", 0.1315, 0.8186, 0.5301], ["Cl", "2i", 0.3959, 0.0625, 0.1748], ["F", "2i", 0.4151, 0.6529, 0.5175], ["F", "2i", 0.4787, 0.8609, 0.4067]], "relaxed_in": "r²SCAN+rVV10", "starting_structure": "a measured one from the Crystallography Open Database"}, "values": {"filled_shells": {"C 2p": {"electrons_per_atom": 2.6, "centre_eV": -5.87, "lower_mark_eV": -9.7, "upper_mark_eV": -2.1}, "H 1s": {"electrons_per_atom": 0.7, "centre_eV": -6.38, "lower_mark_eV": -9.8, "upper_mark_eV": -3.8}, "B 2p": {"electrons_per_atom": 0.9, "centre_eV": -8.15, "lower_mark_eV": -10.0, "upper_mark_eV": -5.5}, "O 2p": {"electrons_per_atom": 4.5, "centre_eV": -5.56, "lower_mark_eV": -10.4, "upper_mark_eV": -2.5}, "N 2p": {"electrons_per_atom": 3.2, "centre_eV": -5.48, "lower_mark_eV": -9.6, "upper_mark_eV": -1.6}, "Cl 3p": {"electrons_per_atom": 5.0, "centre_eV": -4.4, "lower_mark_eV": -7.8, "upper_mark_eV": -2.8}, "F 2p": {"electrons_per_atom": 5.5, "centre_eV": -5.8, "lower_mark_eV": -8.5, "upper_mark_eV": -4.3}}, "shares_within_0.3_eV_of_the_valence_band_top_percent": {"C 2p": 56, "N 2p": 35, "H 1s": 7, "Cl 3p": 1, "the rest": 1}, "shares_within_0.3_eV_of_the_conduction_band_bottom_percent": {"C 2p": 67, "N 2p": 19, "O 2p": 6, "Cl 3p": 2, "H 1s": 2, "the rest": 3}, "shares_of_the_highest_filled_state_percent": {"C 2p": 56, "N 2p": 35, "H 1s": 7, "the rest": 1}, "shares_of_the_lowest_empty_state_percent": {"C 2p": 65, "N 2p": 22, "O 2p": 5, "Cl 3p": 3, "H 1s": 1, "the rest": 3}}, "ground_state": {"method": "r²SCAN+rVV10", "program": "our DFT code", "energy_above_hull_meV_per_atom": 240, "magnetic_order": "none"}, "notes_on_the_results": {"notes": ["What a shell has below the lowest energy that is counted, as in the 2s bands of N, O and F, is left out, so its count can be short. That limit may run through a band here, so the marks and centres of O 2p may depend on it.", "The remaining notes are on the crystal's structure and ground state.", "Its volume ends 9% smaller than in the measured structure from which it began. The calculation leaves out thermal and zero-point expansion.", "In our tests on crystals of molecules, so narrow a gap in r²SCAN+rVV10 was typically 25 to 40% narrower than HSE06's, which may itself be too narrow."]}, "run_times": {"this_property": ["Our DFT code, r²SCAN+rVV10 single point with density of states (70 atoms, 36 k-points, 324-point k-mesh for the density of states): 5.9 min on 16 vCPUs (Intel Xeon)."]}}